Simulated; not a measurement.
{"formula": "C22H18Br4O4", "space_group": "C2/m", "property": "effective masses", "method": {"name": "r²SCAN+rVV10 without spin–orbit coupling or phonons, as the bare bands' conductivity masses, averaged over each edge's carriers at 300 K", "program": "The DFT code and BoltzTraP2 26.3.1", "known_error": "We have no test on crystals of molecules, whose masses depend strongly on the functional, and whose real carriers often hop as small polarons."}, "notes": ["A carrier's mass is the harmonic mean over directions.", "The distance to the next band is the least at one k-point, among the states within 0.1 eV of the edge.", "Values are capped at 50 mₑ. A heavier mass is only rough, and the interpolation's noise can make it far too light.", "Coordinates of k are in the reciprocal axes of the conventional cell."], "caution": "Some of these results are doubtful; see the notes after them.", "values": {"electron_mass_mₑ": 0.93, "electron_masses_by_direction_mₑ": {"along b": 0.33, "along a": 5.5, "normal to the ab plane": 37}, "electron_density_of_states_mass_mₑ": 4.1, "effective_density_of_conduction_states_at_300_K_per_cm3": 2.1e+20, "conduction_bottom_at": "zone-boundary point k = (0.5, 0.5, 0)", "distance_to_the_next_conduction_band_eV": 2.23, "hole_mass_mₑ": 1.1, "hole_masses_by_direction_mₑ": {"along b": 0.42, "along a": 3.5, "normal to the ab plane": "over 50"}, "hole_density_of_states_mass_mₑ": 5.1, "effective_density_of_valence_states_at_300_K_per_cm3": 2.9e+20, "valence_top_at": "near k = (0.01, 0.46, 0.5)", "distance_to_the_next_valence_band_eV": 1.03}, "structure": {"cell": {"a": 19.473, "b": 6.254, "c": 9.008, "beta": 108.95}, "sites": [["C", "4i", 0.0254, 0, 0.3689], ["C", "4i", 0.0472, 0, 0.6569], ["C", "4i", 0.0784, 0, 0.5286], ["C", "4i", 0.2845, 0, 0.1387], ["C", "4i", 0.3104, 0, 0.4295], ["C", "4i", 0.3277, 0, 0.719], ["C", "4i", 0.3372, 0, 0.3018], ["C", "4i", 0.3576, 0, 0.5855], ["C", "4i", 0.4111, 0, 0.3317], ["C", "4i", 0.4315, 0, 0.6095], ["C", "4i", 0.461, 0, 0.4856], ["H", "4i", 0.2177, 0, 0.4764], ["H", "4i", 0.3126, 0, 0.0519], ["H", "4i", 0.3718, 0, 0.8308], ["H", "4i", 0.4304, 0, 0.2317], ["H", "4i", 0.4671, 0, 0.7301], ["H", "8j", 0.2059, 0.3588, 0.2849], ["H", "8j", 0.2507, 0.3594, 0.8809], ["O", "4i", 0.1445, 0, 0.5552], ["O", "4i", 0.2381, 0, 0.3903], ["Br", "4i", 0.0639, 0, 0.2037], ["Br", "4i", 0.1161, 0, 0.8592]], "relaxed_in": "r²SCAN+rVV10", "starting_structure": "a measured one from the Crystallography Open Database"}, "ground_state": {"method": "r²SCAN+rVV10", "program": "dft", "energy_above_hull_meV_per_atom": 230, "magnetic_order": "none"}, "notes_on_the_results": {"notes": ["The valence band comes within 0.02 eV of its top at the zone-boundary point k = (0.5, 0.5, 0) too.", "Holes, whose edge lies at a point near k = (0.01, 0.46, 0.5): 0.42 mₑ along b, 3.54 along a and 250 normal to the ab plane, with a harmonic mean of 1.12. Their band comes within 0.02 eV of that edge at the zone-boundary point k = (0.5, 0.5, 0), where the gap counts as direct. Their density-of-states mass, with all bands and valleys, is 5.14 mₑ. At the edge's own wavevector, the next band lies 1.28 eV lower. Among the states within 0.1 eV of the edge, that vertical distance falls to about 1.03 eV.", "The gap of these bands, 0.39 eV, is well under HSE06's with spin–orbit coupling, 0.71, so their edges may be other states than the real ones, or have other shapes.", "The remaining notes are on the crystal's structure and ground state.", "In r²SCAN+rVV10, a gap as narrow as this crystal's is often half the real one, or less."]}, "run_times": {"this_property": ["r²SCAN+rVV10 single point with band energies, 7 runs (48 atoms, 48 k-points): from 11 s (bands at 2 k-points) to 43 s (bands at 320 k-points) on 16 vCPUs (AMD EPYC), summing to 3.7 min.", "BoltzTraP2, band interpolation and Boltzmann transport (48 atoms, 2 bands, 693 irreducible k-points): 18 s on 4 vCPUs (AMD EPYC).", "Together these used 60 vCPU-minutes."]}}